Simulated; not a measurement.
{"what": "The least recoil energy that knocks TiF off a surface, as in sputtering and in the ion step of plasma atomic layer etching", "surface": "fluorinated anatase TiO₂(101), with 5.2 terminal F and 5.2 bridging F per nm²", "kick": "It's given to the group TiF, led by its Ti, with ligands that it shared with its neighbours, along the outward normal. All its atoms get the same velocity, whereas a real collision usually hits one. Of a recoil of the Ti alone, only 72% would be the motion of the group as a whole, so its threshold could be quite different.", "series": "Other records change the material, its ending, the modifier, its coverage, the kicked atoms or the angle.", "method": "Born–Oppenheimer molecular dynamics in plane-wave PAW DFT, with r²SCAN in VASP, a cutoff of 400 eV and no dipole correction. It has Γ alone, Gaussian smearing of 0.08 eV, whose free energy it follows, and the PAW files F, O and Ti_pv.", "search": "The kicked atoms are given one common velocity, and the rest start still, at 0 K. Velocity Verlet moves them on VASP's forces, with no thermostat and a time step that keeps each move under about 0.1 Å. As bonds stretch, the electrons are solved again from spin-polarised starts, and a lower state is taken. A trial near the threshold then goes back to about where that state became the lower. The energy that it still gains is added to the outward motion of the kicked atoms and their ligands. A trial ends once the leading atom has turned back, or has come clear, with whatever it carries, by 2.5 Å more than the covalent radii's sum and at least 4 Å, or by 0.8 Å less once it's over the whole slab and pulled by under 0.2 eV/Å. One that does neither in 1.6 ps or 700 steps, or that nears the slab's next image, counts as not leaving. One that is clear counts as leaving if it has energy to spare. That is its kinetic energy along the normal, less the binding that remains and the numerical drift of the total energy, of which a hot molecule, or one with atoms that weren't kicked, is charged only its rise's share. The binding comes from the slab and the fragment calculated apart, each neutral and as it stands. Kicks are tried until one that takes it off and one that doesn't lie within 6%. That assumes that a stronger kick never does less, which can fail where the atom runs into others or can take them with it. Where that seemed likely, a weaker kick was tried too.", "limits": "This is one site and one direction, and counts only the first flight. What leaves is taken to be neutral, and the electrons stay in their lowest state that was found. Their total spin is free to change, which a real flight may be too quick for, and would then cost more. There are no vibrations, which would spread the threshold, and no spin–orbit coupling, which would lower it for a heavy open-shell atom. It isn't the ion energy at which sputtering begins, since an ion passes on only part of its energy, and that has to be turned outwards.", "check_against_measurements": "Three thresholds in r²SCAN were checked against electron-beam damage. A threshold's largest part is the energy to free an atom, which was checked by 24 elements' cohesive energies, without zero-point or spin–orbit terms. In r²SCAN those are a mean of 0.36 eV (6%) off, and the differences between elements 0.51 eV (25%), of which 94% have the right sign. The three thresholds meet the marks that were set beforehand, and those differences miss theirs, of 20%. Neither check has a surface of this sort, so it's unchecked.", "slab": "Ti₄₈F₂₄O₈₄, over 116 Å². The slab was cut from the bulk crystal, with 4 corrugated layers, of which the lowest is held. Some of the top layer's O were each exchanged for two F, at places that were sought with the learned potential PET-MAD and ranked in r²SCAN+rVV10. Its back has the same ending, which is held too. Its lattice is r²SCAN+rVV10's, from our DFT code. Its free atoms were relaxed in r²SCAN in VASP, to a largest force of 0.04 eV/Å.", "threshold_in_r²SCAN": {"eV": 24.2, "between_eV": [23.54, 24.8], "found": "as the middle of those two kicks, to within 2.6%", "the_Ti_leaves_just_above_it_as": "TiF₃"}, "the_kicked_atoms": {"about": "In r²SCAN, before the kick. Bonds are judged by distance, up to 1.25 times the covalent radii's sum, but none is counted between a compound's cations, and only one for an H on a non-metal. Bader's charges scatter by about 0.1 e between like atoms.", "kicked_mass_Da": 66.9, "depth_of_the_Ti_under_the_highest_atom_Å": 2.8, "bonds_to_the_rest_Å": {"Ti–O": [1.87, 1.94, 1.94, 1.95, 2.0], "F–Ti": [1.99]}, "bonds_within_the_group_Å": {"Ti–F": [1.99]}, "in_the_way": "Going straight, a kicked Ti would pass 2.49 Å from F 151. They're 3.74 Å apart at rest, and their covalent radii sum to 2.17. That atom is carried off too.", "Bader_charges_e": {"the_kicked_Ti": 2.3, "the_whole_group": 1.62, "mean_of_the_atoms_that_hold_it": {"O": -1.14, "Ti": 2.34}}, "the_slab's_gap_on_these_k_points_eV": 2.89}, "frozen_removal_energy": {"about": "The energy to take the kicked atoms far away with every atom frozen, theirs and the slab's, as single points on the r²SCAN structure. The slab and the free atoms are each neutral, and each the lowest that a few starting spins led to. The other methods start from r²SCAN's electronic states, and only rVV10 has long-range dispersion. Nothing relaxes, so it's more than a desorption energy.", "eV": {"r²SCAN": 18.45, "r²SCAN+rVV10": 18.81, "PBEsol": 18.68, "RPBE": 16.34, "HSE06": 18.15}, "the_methods": "agree that it costs energy", "spread_eV": 2.48, "spread_%_of_r²SCAN's": 13.4, "moments_in_r²SCAN_μB": {"free TiF": 3, "the slab that is left": 3.0}}, "trials_in_r²SCAN": [{"kick_eV": 23.54, "outcome": "the Ti turned back", "after_fs": 183, "steps_calculated": 109, "highest_rise_of_the_group's_centre_Å": 5.33, "gained_by_changes_of_spin_state_eV": 0.01, "drift_of_the_total_energy_%_of_the_kick": 1.7}, {"kick_eV": 24.8, "outcome": "TiF₃ leaves", "after_fs": 141, "steps_calculated": 90, "highest_rise_of_the_group's_centre_Å": 5.81, "kinetic_energy_along_the_normal_eV": 3.19, "binding_that_remains_eV": 0.89, "spare_eV": 2.19, "gained_by_changes_of_spin_state_eV": 0.01, "drift_of_the_total_energy_%_of_the_kick": 0.6}, {"kick_eV": 26.13, "outcome": "TiF₃ leaves", "after_fs": 133, "steps_calculated": 98, "highest_rise_of_the_group's_centre_Å": 6.11, "kinetic_energy_along_the_normal_eV": 5.62, "binding_that_remains_eV": 1.29, "spare_eV": 4.14, "gained_by_changes_of_spin_state_eV": 0.04, "drift_of_the_total_energy_%_of_the_kick": 1.0}], "the_slowest_flight_that_left": {"about": "In r²SCAN, after the kick of 24.8 eV. The rise, the kinetic energy and the pull are along the normal, for the centre of mass of the kicked atoms with any ligands that hung on them, less any that have broken away. Their moment is that within the PAW spheres, which hold only part of it.", "columns": ["fs", "rise_Å", "kinetic_energy_eV", "the_cell's_potential_energy_eV", "pull_back_eV_per_Å", "moment_μB"], "rows": [[6.46, 0.54, 22.67, 2.06, 6.01, 0.0], [13.24, 1.07, 19.26, 4.6, 6.71, 0.0], [20.48, 1.58, 15.76, 6.5, 6.8, 0.0], [27.1, 2.0, 12.95, 8.6, 6.34, 0.0], [35.97, 2.51, 9.87, 10.81, 5.76, 0.0], [46.32, 3.02, 7.01, 11.29, 5.5, 0.0], [58.51, 3.51, 4.57, 11.35, 3.54, 0.0], [73.94, 4.05, 3.94, 11.0, 2.02, 0.0], [89.27, 4.52, 2.58, 13.38, 2.59, 0.36], [109.56, 5.02, 1.9, 12.21, -0.14, 0.28], [130.07, 5.52, 2.29, 11.49, -0.29, 0.15]], "hardest_pull_eV_per_Å": 6.88, "at_a_rise_of_Å": 1.41, "as_TiF₃_comes_clear": {"angle_from_the_normal_deg": 30, "kinetic_energy_of_its_sideways_motion_eV": 1.05, "kinetic_energy_of_its_rotation_and_vibration_eV": 2.48, "kinetic_energy_of_the_slab_eV": 4.49, "largest_move_of_an_atom_of_the_slab_Å": 1.2}}, "tests_of_the_method": {"The frozen removal energy in r²SCAN on a shifted 2×2 mesh": {"eV": 18.42, "difference_eV": -0.03, "difference_%": -0.1}}, "structure": {"about": "In Å, with atoms counted from 0.", "cell": [[11.325, 0.0, 0.0], [0.0, 10.247, 0.0], [0.0, 0.0, 29.0]], "symbols": ["F", "F", "F", "F", "F", "F", "F", "F", "F", "F", "F", "F", "Ti", "Ti", "Ti", "Ti", "Ti", "Ti", "O", "O", "O", "O", "O", "O", "O", "O", "O", "O", "O", "O", "Ti", "Ti", "Ti", "Ti", "Ti", "Ti", "O", "O", "O", "O", "O", "O", "O", "O", "O", "O", "O", "O", "Ti", "Ti", "Ti", "Ti", "Ti", "Ti", "O", "O", "O", "O", "O", "O", "O", "O", "O", "O", "O", "O", "Ti", "Ti", "Ti", "Ti", "Ti", "Ti", "O", "O", "O", "O", "O", "O", "O", "O", "O", "O", "O", "O", "Ti", "Ti", "Ti", "Ti", "Ti", "Ti", "O", "O", "O", "O", "O", "O", "O", "O", "O", "O", "O", "O", "Ti", "Ti", "Ti", "Ti", "Ti", "Ti", "O", "O", "O", "O", "O", "O", "O", "O", "O", "O", "O", "O", "Ti", "Ti", "Ti", "Ti", "Ti", "Ti", "O", "O", "O", "O", "O", "O", "O", "O", "O", "O", "O", "O", "Ti", "Ti", "Ti", "Ti", "Ti", "Ti", "F", "F", "F", "F", "F", "F", "F", "F", "F", "F", "F", "F"], "positions": [[11.314, 3.545, 2.0], [5.65, 8.667, 2.001], [9.429, 8.669, 2.001], [7.538, 3.544, 2.002], [3.767, 3.546, 2.002], [1.879, 8.669, 2.002], [11.317, 1.224, 3.089], [1.877, 6.347, 3.089], [9.429, 6.348, 3.089], [3.764, 1.224, 3.089], [5.652, 6.347, 3.089], [7.542, 1.224, 3.09], [11.317, 3.127, 3.695], [9.428, 8.251, 3.696], [5.652, 8.25, 3.696], [3.766, 3.128, 3.697], [7.542, 3.128, 3.697], [1.878, 8.25, 3.698], [1.878, 3.411, 3.979], [7.541, 8.535, 3.98], [9.428, 3.411, 3.98], [11.316, 8.536, 3.98], [5.653, 3.412, 3.982], [3.765, 8.535, 3.982], [5.653, 10.044, 4.493], [7.541, 4.922, 4.494], [11.316, 4.92, 4.494], [9.428, 10.045, 4.494], [3.765, 4.921, 4.495], [1.878, 10.044, 4.495], [3.766, 0.142, 4.724], [7.541, 0.141, 4.724], [11.317, 0.142, 4.724], [9.43, 5.266, 4.725], [5.654, 5.265, 4.725], [1.879, 5.265, 4.725], [3.767, 1.957, 5.402], [1.879, 7.081, 5.402], [11.316, 1.958, 5.403], [5.655, 7.081, 5.403], [9.43, 7.081, 5.403], [7.542, 1.957, 5.403], [11.318, 10.055, 6.586], [7.536, 10.055, 6.586], [3.771, 10.055, 6.586], [9.433, 4.931, 6.586], [1.873, 4.931, 6.586], [5.656, 4.932, 6.587], [11.318, 1.681, 7.28], [7.542, 1.681, 7.279], [3.766, 1.682, 7.279], [5.655, 6.805, 7.28], [9.429, 6.806, 7.28], [1.88, 6.805, 7.28], [5.654, 2.041, 7.47], [3.766, 7.159, 7.476], [11.317, 7.165, 7.47], [7.543, 7.16, 7.475], [9.429, 2.035, 7.477], [1.88, 2.036, 7.475], [1.881, 8.64, 8.062], [3.766, 3.516, 8.064], [7.544, 3.516, 8.062], [11.317, 3.513, 8.061], [9.429, 8.64, 8.064], [5.654, 8.636, 8.061], [3.766, 8.998, 8.254], [11.318, 8.997, 8.254], [7.541, 8.998, 8.256], [5.656, 3.873, 8.255], [9.429, 3.874, 8.255], [1.879, 3.873, 8.256], [7.532, 0.605, 8.937], [5.658, 5.73, 8.939], [3.774, 0.606, 8.937], [1.87, 5.729, 8.937], [9.436, 5.73, 8.937], [11.32, 0.606, 8.939], [7.536, 8.697, 10.146], [5.657, 3.573, 10.144], [9.434, 3.574, 10.145], [11.32, 8.696, 10.144], [3.771, 8.698, 10.145], [1.873, 3.573, 10.146], [5.655, 5.422, 10.822], [9.43, 5.424, 10.822], [1.879, 5.422, 10.822], [11.318, 0.298, 10.821], [7.542, 0.299, 10.821], [3.767, 0.3, 10.821], [1.88, 0.655, 11.03], [9.429, 0.655, 11.027], [7.543, 5.779, 11.03], [11.317, 5.779, 11.026], [3.767, 5.779, 11.027], [5.654, 0.656, 11.026], [5.654, 7.262, 11.608], [9.429, 7.266, 11.601], [11.317, 2.138, 11.608], [7.543, 2.141, 11.601], [3.767, 2.142, 11.601], [1.88, 7.265, 11.601], [5.655, 2.48, 11.815], [9.429, 2.484, 11.815], [1.879, 2.483, 11.818], [3.767, 7.608, 11.814], [11.318, 7.604, 11.815], [7.542, 7.607, 11.817], [1.873, 4.368, 12.492], [5.656, 4.361, 12.49], [9.434, 4.369, 12.492], [3.771, 9.493, 12.491], [11.318, 9.485, 12.49], [7.535, 9.492, 12.492], [9.423, 2.212, 13.689], [1.884, 2.212, 13.691], [11.319, 7.325, 13.691], [7.547, 7.336, 13.691], [5.655, 2.201, 13.691], [3.76, 7.336, 13.689], [5.655, 4.04, 14.334], [1.878, 4.05, 14.338], [9.429, 4.049, 14.337], [7.54, 9.175, 14.337], [11.318, 9.164, 14.334], [3.766, 9.173, 14.337], [5.653, 9.521, 14.584], [3.765, 4.373, 14.599], [9.427, 9.497, 14.599], [11.316, 4.398, 14.584], [7.545, 4.375, 14.599], [1.882, 9.499, 14.599], [3.761, 0.772, 15.145], [1.886, 5.897, 15.14], [7.548, 0.773, 15.14], [11.317, 0.771, 15.085], [9.424, 5.896, 15.145], [5.655, 5.896, 15.084], [5.653, 1.053, 15.433], [3.773, 6.174, 15.42], [11.316, 6.177, 15.433], [1.87, 1.052, 15.423], [9.436, 1.05, 15.421], [7.533, 6.176, 15.423], [11.321, 8.08, 16.003], [1.837, 2.956, 15.999], [3.812, 8.078, 15.996], [5.658, 2.956, 16.003], [9.475, 2.954, 15.997], [7.5, 8.08, 15.999], [5.662, 0.611, 17.134], [3.832, 5.735, 17.121], [11.325, 5.734, 17.134], [9.494, 0.611, 17.122], [1.82, 0.612, 17.125], [7.482, 5.737, 17.124]], "held_atoms": [0, 1, 2, 3, 4, 5, 6, 7, 8, 9, 10, 11, 12, 13, 14, 15, 16, 17, 18, 19, 20, 21, 22, 23, 24, 25, 26, 27, 28, 29, 30, 31, 32, 33, 34, 35, 36, 37, 38, 39, 40, 41], "kicked_atoms": [120, 147], "direction_of_the_kick": [0, 0, 1], "moves_of_over_0.2_Å_by_the_end_of_the_trial_at_24.8_eV": {"Ti 85": [0.05, -0.17, 0.17], "Ti 86": [-0.04, -0.17, 0.17], "Ti 87": [0.0, 0.18, 0.11], "O 95": [0.0, -0.18, 0.12], "O 96": [0.0, 0.01, -0.2], "O 98": [0.0, -0.06, 0.31], "O 99": [0.01, -0.05, 0.24], "O 100": [-0.01, -0.05, 0.24], "Ti 102": [0.0, 0.14, 0.35], "Ti 103": [-0.06, 0.0, 0.31], "Ti 104": [0.06, 0.0, 0.3], "O 114": [-0.05, -0.17, 0.16], "O 115": [0.05, -0.17, 0.16], "O 117": [-0.4, -0.11, 0.18], "O 118": [0.0, -0.48, 0.02], "O 119": [0.41, -0.11, 0.18], "Ti 120": [0.0, 2.16, 5.8], "Ti 121": [0.05, -0.01, 0.29], "Ti 122": [-0.05, 0.0, 0.29], "Ti 123": [-0.08, -0.17, 0.14], "Ti 125": [0.09, -0.17, 0.14], "O 126": [0.0, -0.16, 0.44], "O 127": [0.15, -0.14, 0.0], "O 129": [0.0, 0.26, -0.03], "O 130": [-0.15, -0.14, 0.0], "O 132": [0.07, -0.12, 0.29], "O 133": [0.19, -0.07, 0.36], "O 134": [-0.07, -0.12, 0.29], "O 135": [0.0, -0.21, 0.05], "O 136": [-0.19, -0.06, 0.35], "O 137": [0.0, 0.1, 0.98], "Ti 139": [0.2, -0.17, -0.13], "Ti 141": [0.06, -0.23, 0.0], "Ti 142": [-0.05, -0.23, 0.0], "Ti 143": [-0.2, -0.17, -0.13], "F 144": [-0.01, -0.01, 0.2], "F 145": [-0.24, -0.03, 0.13], "F 146": [-0.33, -0.19, 0.11], "F 147": [0.0, 3.99, 5.83], "F 148": [0.23, -0.03, 0.13], "F 149": [0.32, -0.19, 0.12], "F 150": [0.0, 1.2, 0.03], "F 151": [0.52, -1.06, 2.98], "F 153": [-0.06, -0.22, 0.0], "F 154": [0.04, -0.21, 0.0], "F 155": [-0.49, -1.04, 2.96]}}, "run_times": ["r²SCAN relaxation in VASP (156 atoms): 2,081 s on 32 vCPUs (Intel Xeon).", "single point in VASP (r²SCAN), 6 runs (152 to 156 atoms): 165 to 3,091 s each on 32 vCPUs (AMD EPYC, Intel Xeon).", "single points of a free atom or molecule in VASP, in several spin states (r²SCAN), 3 runs (2 to 4 atoms): 185 to 266 s each on 16 vCPUs (AMD EPYC, Intel Xeon).", "a leg of a r²SCAN trajectory in VASP, 20 runs (156 atoms): 3,827 to 17,302 s each on 32 vCPUs (AMD EPYC, Intel Xeon).", "single points in VASP (r²SCAN, r²SCAN+rVV10, PBEsol, RPBE), 2 runs (154 to 156 atoms): 282 to 2,300 s each on 32 vCPUs (AMD EPYC, Intel Xeon).", "single points of a free atom or molecule in VASP, in several spin states (r²SCAN, r²SCAN+rVV10, PBEsol, RPBE) (2 atoms): 483 s on 16 vCPUs (Intel Xeon).", "r²SCAN single point in VASP, with Bader's charges by critic2 (156 atoms): 208 s on 32 vCPUs (AMD EPYC).", "single points in VASP (r²SCAN, HSE06), 2 runs (154 to 156 atoms): 1,878 to 4,331 s each on 32 vCPUs (AMD EPYC).", "single points of a free atom or molecule in VASP, in several spin states (r²SCAN, HSE06) (2 atoms): 645 s on 16 vCPUs (AMD EPYC)."]}